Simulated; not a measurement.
{"formula": "NbAl3", "space_group": "I4/mmm", "property": "the formation energy and the cohesive energy", "method": {"name": "the RPA on formation and cohesion, starting from the crystal as relaxed in r²SCAN", "program": "VASP 6.6.1", "as_run": ["VASP calculated the energy by the RPA, with exact exchange, on r²SCAN's orbitals, for the structure that r²SCAN relaxed, and moved no atom."], "by_quantity": ["formation energy, cohesive energy: RPA"], "in_general": "Exact exchange plus correlation in the random-phase approximation (RPA), on r²SCAN's orbitals, for the relaxed crystal, its elements and most free atoms, without vibrations. It takes metals and magnets. In our tests it missed 41 measured formation enthalpies by 0.05 eV per atom on average, and r²SCAN by 0.07. Twelve light insulators' cohesive energies were 0.1 to 0.4 eV per atom below the measurements in Goldzak et al. (2022). VASP gives the exchange and correlation energies. In a second check, our DFT code repeats them for the crystal and most elements, but no free atom. Our own scripts combine and extrapolate runs with several cutoffs, k-meshes, boxes and frozen cores.", "caveats": ["The error is judged from the changes with the k-mesh and from tests against a second program. The cohesive energy's error also has an allowance for the free atoms, which is largest, and partly a guess, for an open d shell. Both errors leave out the RPA's own error.", "The RPA's orbitals, r²SCAN's and not PBEsol's, were chosen here partly because they matched measured energies and volumes slightly better, in tests that may have included this crystal."]}, "notes": ["VASP calculated the energy by the RPA, with exact exchange, on r²SCAN's orbitals, for the structure that r²SCAN relaxed, and moved no atom.", "The exact exchange has a correction for the frozen outer core of Al, from separate runs with and without those shells in the valence.", "The error is judged from the changes with the k-mesh and from tests against a second program. The cohesive energy's error also has an allowance for the free atoms, which is largest, and partly a guess, for an open d shell. Both errors leave out the RPA's own error. Between two forms of one formula the elements cancel, which usually leaves an error of 0.01 to 0.025 eV per atom. The calculations went as far as 125 k-points for NbAl₃, with reduced cutoffs on the finest mesh."], "values": {"formation_energy_by_the_RPA_in_eV_per_atom": -0.46, "cohesive_energy_by_the_RPA_in_eV_per_atom": 4.62}, "structure": {"cell": {"a": 3.834, "c": 8.578}, "sites": [["Nb", "2a", 0, 0, 0], ["Al", "2b", 0, 0, 0.5], ["Al", "4d", 0, 0.5, 0.25]], "relaxed_in": "r²SCAN", "starting_structure": "a calculated one from the Materials Project"}, "notes_on_the_results": {"notes": ["Formation energy by the RPA: −0.46 ± 0.03 eV per atom, from bcc Nb (space group Im-3m) and fcc Al (space group Fm-3m), whose energies were found beforehand. Solid Nb and Al are as r²SCAN+rVV10 relaxed them.", "r²SCAN itself gives a formation energy of −0.481 eV per atom.", "Cohesive energy by the RPA: 4.62 ± 0.08 eV per atom, from free atoms, without zero-point motion. For comparison, it gives 7.0 ± 0.3 for bcc Nb and 3.22 for fcc Al, in eV per atom.", "r²SCAN itself gives a cohesive energy of 4.78 eV per atom. On the same structure as the RPA, exact exchange alone gives 2.0 eV per atom."], "on_the_method": {"uncertainty_of_the_calculation": {"formation energy": "0.03 eV per atom", "cohesive energy": "0.08 eV per atom"}}}, "run_times": {"this_calculation": ["Choice of k-meshes: 1 s on 4 vCPUs (AMD EPYC).", "VASP, r²SCAN ground state (4 atoms, 18×18×18 k-mesh): 2.2 min on 16 vCPUs (AMD EPYC).", "VASP, RPA@r²SCAN total energy with its ground state (4 atoms, 3×3×3 k-mesh, 460 eV cutoff, all bands, 307 eV response cutoff): 7.6 min on 16 vCPUs (AMD EPYC).", "VASP, EXX@r²SCAN energy with its ground state, 2 runs (4 atoms, 3×3×3 k-mesh): 22 s to 5.5 min each on 16 vCPUs (AMD EPYC).", "VASP, RPA@r²SCAN total energy at reduced cutoffs with its ground state, 3 runs (4 atoms, 380 eV cutoff, bands to 220 eV, 150 eV response cutoff): from 45 s (3×3×3 k-mesh) to 7.8 min (5×5×5 k-mesh) on 16 vCPUs (AMD EPYC), summing to 12 min.", "Together these used 7.4 vCPU-hours."]}}